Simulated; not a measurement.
{"formula": "Y3In3Al2", "space_group": "Cmcm", "property": "plasma frequency and Fermi velocity", "method": {"name": "r²SCAN", "program": "The DFT code and BoltzTraP2 26.3.1", "known_error": "In our tests on 28 metals, its plasma frequencies missed the measured ones by 13% in the median and were mostly too high, most of all in the magnets Fe and FeSn, at 1.7 and 2.6 times the measured."}, "notes": ["BoltzTraP2 interpolated the bands from 1725 irreducible k-points. The sums over the Fermi surface are at 300 K, without spin–orbit coupling. The plasma frequency is Drude's, unscreened. All electrons are taken to have one mean free path λ, which isn't calculated. Correlations that make electrons heavier are left out."], "values": {"plasma_frequency_eV": 2.64, "rms_fermi_velocity_1e5_m_per_s": 3.09, "resistivity_times_mean_free_path_1e-16_ohm_m2": 23.5, "lowest_plasma_frequency_eV": 2.39, "highest_plasma_frequency_eV": 2.97, "resistivity_times_mean_free_path_along_best_axis_1e-16_ohm_m2": 18.3, "resistivity_times_mean_free_path_along_worst_axis_1e-16_ohm_m2": 27.6}, "structure": {"cell": {"a": 4.527, "b": 11.228, "c": 15.416}, "sites": [["Y", "4c", 0, 0.1508, 0.25], ["Y", "8f", 0, 0.4262, 0.1132], ["In", "4c", 0, 0.8708, 0.25], ["In", "8f", 0, 0.1228, 0.038], ["Al", "8f", 0, 0.2856, 0.612]], "relaxed_in": "r²SCAN", "starting_structure": "a calculated one from the Alexandria database"}, "ground_state": {"method": "r²SCAN", "program": "dft", "energy_above_hull_meV_per_atom": 53, "magnetic_order": "none"}, "notes_on_the_results": {"notes": ["The plasma frequency is 2.97 eV along c, 2.53 along a and 2.39 along b, with a root mean square of 2.64. On their own k-mesh, these sums have 0.68 states per eV and atom at the Fermi level.", "The resistivity times λ is 18.3 × 10⁻¹⁶ Ω m² along c, 27.4 along a and 27.6 along b, with a harmonic mean of 23.5."]}, "run_times": {"this_property": ["r²SCAN single point with band energies, 10 runs (16 atoms, 120 k-points): from 14 s (bands at 50 k-points) to 84 s (bands at 862 k-points) on 16 vCPUs, summing to 6.0 min.", "BoltzTraP2, band interpolation and Boltzmann transport, 5 runs (16 atoms): from 4 s (9 bands, 50 irreducible k-points) to 27 s (10 bands, 1,725 irreducible k-points) on 4 vCPUs (AMD EPYC), summing to 46 s.", "Together these used 99 vCPU-minutes."]}}